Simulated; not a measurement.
{"series": "Core levels after adsorption of oxidants on bare AlN(10-10)", "what_changes": "the oxidant", "about": "These values are gathered from the members' own records, and the series may have further members that aren't given here. A pair of members is compared in the methods that have both. The methods disagree on it if two put it in opposite orders, each by more than any stated margin, and it's otherwise too close to tell if one is within that margin. Signs are counted likewise. A percentage is null where the mean size is within the margin. Agreement between methods doesn't show that they're right.", "quantities": [{"quantity": "O 1s binding energy from the clean face's vacuum level, in eV", "methods_and_checks": ["Plane-wave PAW DFT in VASP 6.6.1, as the difference of total energies with and without a core hole, corrected on a surface for the hole's periodic images. Each functional takes the same structure, which r²SCAN+rVV10 in our DFT code relaxed, mostly from a learned potential's proposal. Each element's binding energies are tied to one measured line, so the functionals' agreement on their size shows little, and it's their changes between members that test them. The runs have a frozen core, and on our test molecules r²SCAN's 2p shifts of Al, Si, P and S were on average 6 to 7% larger than all-electron PySCF's, by up to 0.6 eV, and some metals' were off by as large a share or more. A small shift whose initial- and final-state parts nearly cancel can be off by a larger one. A member with unlike atoms of an element gives the sort that its note names. Unless the quantity names an element, that atom can be of another element from one member to the next, as the one that binds comes first. Outside metals each face has its own zero, its vacuum level, so a change of binding energy between faces includes that of their potentials, and spectra wouldn't show it as it stands. Members can differ in their site and coverage, and their own records have the known errors."], "members": [{"member": "H2O2", "note": "1s of O in H2O2, bonded to H and O, and to Al of the surface; its own record has a doubt; its sort is unchecked against measurements. Its energy was slow to settle, probably as electrons drifted into a level that the hole pulls down, so every functional's value may include some or all of that transfer. Its values, but for PBEsol's, are from a second start, which stops sooner, with less transfer of electrons, and where a transfer is real the first may be the better.", "HSE06": 539.95, "PBEsol": 539.74}, {"member": "N2O", "note": "1s of O in N2O, bonded to N, and to Al of the surface; its sort is unchecked against measurements", "r²SCAN": 536.48, "HSE06": 536.44, "PBEsol": 536.62}, {"member": "CO2", "note": "1s of O in CO2, bonded to C, and to Al of the surface; its sort is unchecked against measurements", "r²SCAN": 537.12, "HSE06": 537.09, "PBEsol": 537.17}]}, {"quantity": "shift of the named atom's line from the free molecule's, in eV", "methods_and_checks": ["Plane-wave PAW DFT in VASP 6.6.1, as the difference of total energies with and without a core hole, corrected on a surface for the hole's periodic images. Each functional takes the same structure, which r²SCAN+rVV10 in our DFT code relaxed, mostly from a learned potential's proposal. Each element's binding energies are tied to one measured line, so the functionals' agreement on their size shows little, and it's their changes between members that test them. The runs have a frozen core, and on our test molecules r²SCAN's 2p shifts of Al, Si, P and S were on average 6 to 7% larger than all-electron PySCF's, by up to 0.6 eV, and some metals' were off by as large a share or more. A small shift whose initial- and final-state parts nearly cancel can be off by a larger one. A member with unlike atoms of an element gives the sort that its note names. Unless the quantity names an element, that atom can be of another element from one member to the next, as the one that binds comes first. Outside metals each face has its own zero, its vacuum level, so a change of binding energy between faces includes that of their potentials, and spectra wouldn't show it as it stands. Members can differ in their site and coverage, and their own records have the known errors."], "members": [{"member": "H2O2", "note": "1s of O in H2O2, bonded to H and O, and to Al of the surface; counted from free H2O2's O bonded to H and O; its own record has a doubt; its sort is unchecked against measurements. Its energy was slow to settle, probably as electrons drifted into a level that the hole pulls down, so every functional's value may include some or all of that transfer. Its values, but for PBEsol's, are from a second start, which stops sooner, with less transfer of electrons, and where a transfer is real the first may be the better.", "HSE06": -0.94, "PBEsol": -1.23}, {"member": "N2O", "note": "1s of O in N2O, bonded to N, and to Al of the surface; counted from free N2O's O bonded to N; its sort is unchecked against measurements", "r²SCAN": -5.33, "HSE06": -5.24, "PBEsol": -5.2}, {"member": "CO2", "note": "1s of O in CO2, bonded to C, and to Al of the surface; counted from free CO2's O bonded to C; its sort is unchecked against measurements", "r²SCAN": -4.32, "HSE06": -4.33, "PBEsol": -4.26}]}, {"quantity": "shift from the substrate's own line, of a surface atom that the species has changed, in eV", "methods_and_checks": ["Plane-wave PAW DFT in VASP 6.6.1, as the difference of total energies with and without a core hole, corrected on a surface for the hole's periodic images. Each functional takes the same structure, which r²SCAN+rVV10 in our DFT code relaxed, mostly from a learned potential's proposal. Each element's binding energies are tied to one measured line, so the functionals' agreement on their size shows little, and it's their changes between members that test them. The runs have a frozen core, and on our test molecules r²SCAN's 2p shifts of Al, Si, P and S were on average 6 to 7% larger than all-electron PySCF's, by up to 0.6 eV, and some metals' were off by as large a share or more. A small shift whose initial- and final-state parts nearly cancel can be off by a larger one. A member with unlike atoms of an element gives the sort that its note names. Unless the quantity names an element, that atom can be of another element from one member to the next, as the one that binds comes first. Outside metals each face has its own zero, its vacuum level, so a change of binding energy between faces includes that of their potentials, and spectra wouldn't show it as it stands. Members can differ in their site and coverage, and their own records have the known errors."], "members": [{"member": "H2O2", "note": "2p3/2 of surface Al bonded to 3 N, and to O of the species; its sort is unchecked against measurements", "r²SCAN": 0.56, "HSE06": 0.59, "PBEsol": 0.54}, {"member": "N2O", "note": "2p3/2 of surface Al bonded to 3 N, and to O of the species; its sort is unchecked against measurements", "r²SCAN": 0.72, "HSE06": 0.77, "PBEsol": 0.67}, {"member": "CO2", "note": "2p3/2 of surface Al bonded to 3 N, and to O of the species; the mean of 1 at 0.88 and 1 at 1.61 in r²SCAN; its sort is unchecked against measurements", "r²SCAN": 1.24, "HSE06": 1.3, "PBEsol": 1.17}], "agreement": {"margin": 0.1, "all methods": {"on_each_member's_sign": {"agree": 3, "disagree": 0}, "on_each_pair's_order": {"agree": 3, "disagree": 0}}, "HSE06 against r²SCAN": {"on_each_member's_sign": {"agree": 3, "disagree": 0}, "on_each_pair's_order": {"agree": 3, "disagree": 0}, "mean_difference": 0.0467, "mean_absolute_difference_as_percent_of_the_mean_size": 5.6, "mean_absolute_difference_in_changes_between_members_as_percent_of_their_mean_size": 4.4}, "PBEsol against r²SCAN": {"on_each_member's_sign": {"agree": 3, "disagree": 0}, "on_each_pair's_order": {"agree": 3, "disagree": 0}, "mean_difference": -0.0467, "mean_absolute_difference_as_percent_of_the_mean_size": 5.6, "mean_absolute_difference_in_changes_between_members_as_percent_of_their_mean_size": 7.4}}}]}